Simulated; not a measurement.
{"formula": "Na2LiAlH6", "space_group": "Fm-3m", "property": "Raman spectrum", "method": {"name": "harmonic modes at Γ, from force constants, Born charges and Raman tensors by perturbation theory in r²SCAN, with Placzek's formula for a powder's areas at 532 nm and 300 K, off resonance", "program": "The DFT code, with our own scripts for the modes, their symmetries and their areas", "known_error": "In our tests on 40 insulators, half of 110 measured Raman lines were met within 1.4%, and nine in ten within 7%; none of those crystals had an imaginary mode at Γ."}, "notes": ["Strongest means of largest area. Widths aren't calculated, and a narrow line may stand taller.", "Only a few kinds of bond are examined in naming a mode's motion, so it may also stretch others.", "The remaining notes are on the crystal's structure and ground state.", "The gap in r²SCAN is typically 20 to 30% too narrow, by our tests."], "caution": "Some of these results are doubtful; see the notes after them.", "values": {"lines_allowed_by_symmetry": 4, "strongest_line_cm-1": null, "strongest_line_percent_of_area": null, "strongest_line_efficiency_1e-9_per_cm_per_sr": null, "total_efficiency_1e-9_per_cm_per_sr": null, "lines": [{"frequency_cm-1": 143, "symmetry": "T2g", "area_percent_of_strongest": null, "kinetic_energy_and_motion": "Na 100%"}, {"frequency_cm-1": 978, "symmetry": "T2g", "area_percent_of_strongest": null, "kinetic_energy_and_motion": "H 100%; bends AlH₆ groups"}, {"frequency_cm-1": 1327, "symmetry": "Eg", "area_percent_of_strongest": null, "kinetic_energy_and_motion": "H 100%; stretches Al–H antisymmetrically"}, {"frequency_cm-1": 1702, "symmetry": "A1g", "area_percent_of_strongest": null, "kinetic_energy_and_motion": "H 100%; stretches Al–H symmetrically"}], "optical_modes_by_where_symmetry_allows_them": {"Raman": "A1g + Eg + 2T2g", "infrared": "4T1u", "neither Raman nor infrared": "T1g + T2u"}, "mean_electronic_permittivity": 3.32}, "structure": {"cell": {"a": 7.29}, "sites": [["Na", "8c", 0.25, 0.25, 0.25], ["Li", "4a", 0, 0, 0], ["Al", "4b", 0.5, 0.5, 0.5], ["H", "24e", 0.2617, 0, 0]], "relaxed_in": "r²SCAN", "starting_structure": "a calculated one from the Materials Project"}, "ground_state": {"method": "r²SCAN", "program": "dft", "energy_above_hull_meV_per_atom": 0, "magnetic_order": "none"}, "notes_on_the_results": {"notes": ["By the unsettled areas, the line of largest area, at 1702 cm⁻¹ and of symmetry A1g, has an efficiency of 388 × 10⁻⁹ per cm and steradian, and 75% of the area of all the lines. Together, they have 520 × 10⁻⁹ per cm and steradian.", "No strongest line or area counts as a value, since the structure is unstable as calculated.", "In the vibration at 1702 cm⁻¹, with the largest move of an atom taken as 0.1 Å, the first-order changes of length include +0.10 Å for Al–H (1.74 Å long) and −0.10 Å for Li–H (1.91 Å long).", "An imaginary frequency means that in r²SCAN the crystal would distort along that vibration. Moving the atoms along the vibration at 291i cm⁻¹ would lower the space group to I4/m, R-3 or C2/m, or further, depending on how its components are combined.", "An imaginary mode, T1g at 291i cm⁻¹, isn't Raman-active, and so isn't among the lines.", "Its harmonic spectrum, by frozen waves, has a mode of 291i cm⁻¹ at Γ, so the crystal may distort at 0 K, and all of this is for the undistorted structure."]}, "run_times": {"this_property": ["r²SCAN DFPT Γ-point phonons, permittivity and Born charges with their ground state (10 atoms, 5×5×5 k-mesh, further k-points of its own for the field's response): 23 s on 4 vCPUs (AMD EPYC).", "r²SCAN DFPT Raman tensors and χ⁽²⁾ with their ground state (10 atoms, 3×3×3 k-mesh, 5×5×5 k-mesh for the density and further k-points of its own for the field's response): 7 s on 16 vCPUs (Intel Xeon).", "Together these used 3.4 vCPU-minutes."]}}